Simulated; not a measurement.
{"formula": "C14H12MnN6O6", "space_group": "P2_1/c", "property": "relaxed structure and formation energy", "method": {"name": "r²SCAN+rVV10", "program": "dft", "known_error": "On molecular and organic crystals with hydrogen in our tests, none with a Hubbard U, it put 14 formation energies 0.1 eV per atom below their measured enthalpies, and made volumes 5% too small, on average. Its competing phases and elements may have used any of our builds. Put on one zero, their energies agreed within 0.13 meV per atom in nine of ten, but about one magnetic run in fifty ended in another state."}, "notes": ["The hull is built from a list of measured and predicted phases of these elements, in the same method. Most of those were relaxed by a learned potential and then loosely by DFT, which in a few left the potential's cell as it was.", "In our tests the cohesive energies of 22 transition metals missed by 0.4 eV per atom on average, and a compound carries its elements' errors in proportion.", "The formation energy leaves out zero-point energy, which matters with so much hydrogen, and in our tests those of compounds rich in N–H bonds lay 0.06 to 0.19 eV per atom below their measured enthalpies.", "The cohesive energy is relative to free atoms, and not to free molecules.", "An organic compound can lie far above the hull and still keep, since its bonds change only over high barriers.", "The groups are judged by their atoms' distances, and leave out bonds to metals.", "A label such as C1 counts that element's sites, in the structure's order.", "The formation energy is relative to antiferromagnetic δ-Mn (lower in r²SCAN+rVV10 than its usual form), graphite, O₂ molecules, N₂ molecules and H₂ molecules.", "Our list of phases has no other structure of this formula, so none was compared.", "Without a U, the gap in r²SCAN+rVV10 of a compound with moments on an open d shell can be several times too narrow.", "r²SCAN+rVV10 can choose the wrong magnetic order, or give one to a crystal that really has none."], "caution": "Some of these results are doubtful; see the notes after them.", "structure": {"cell": {"a": 13.006, "b": 5.242, "c": 10.594, "beta": 100.05}, "sites": [["Mn", "2a", 0, 0, 0], ["C", "4e", 0.1913, 0.2406, 0.9437], ["C", "4e", 0.1992, 0.7003, 0.1592], ["C", "4e", 0.231, 0.0424, 0.036], ["C", "4e", 0.3057, 0.6602, 0.2021], ["C", "4e", 0.3385, 0.0201, 0.0777], ["C", "4e", 0.3764, 0.6771, 0.6614], ["C", "4e", 0.4073, 0.2096, 0.0365], ["O", "4e", -0.0048, 0.2269, 0.6554], ["O", "4e", 0.0904, 0.2598, 0.9045], ["O", "4e", 0.498, 0.7258, 0.4185], ["N", "4e", 0.1621, 0.6147, 0.5781], ["N", "4e", 0.255, 0.1026, 0.3998], ["N", "4e", 0.3593, 0.1257, 0.4463], ["H", "4e", 0.0343, 0.2236, 0.7434], ["H", "4e", 0.0419, 0.5636, 0.8629], ["H", "4e", 0.1416, 0.5787, 0.1917], ["H", "4e", 0.3315, 0.5059, 0.268], ["H", "4e", 0.4049, -0.0209, 0.4224], ["H", "4e", 0.4596, 0.6976, 0.6939]], "relaxed_in": "r²SCAN+rVV10", "before_relaxation": {"source": "a measured one from the Crystallography Open Database", "space_group": "P2_1/c", "cell": {"a": 13.064, "b": 5.334, "c": 10.874, "beta": 100.74}, "sites": [["Mn", "2a", 0, 0, 0], ["C", "4e", 0.1899, 0.2367, 0.9431], ["C", "4e", 0.2021, 0.7129, 0.1593], ["C", "4e", 0.2314, 0.0459, 0.0359], ["C", "4e", 0.3085, 0.6783, 0.2025], ["C", "4e", 0.3385, 0.0282, 0.078], ["C", "4e", 0.3772, 0.6625, 0.6622], ["C", "4e", 0.4062, 0.2155, 0.0361], ["O", "4e", 0.0012, 0.219, 0.6504], ["O", "4e", 0.0887, 0.2497, 0.9031], ["O", "4e", 0.4993, 0.7319, 0.4199], ["N", "4e", 0.1632, 0.6095, 0.5778], ["N", "4e", 0.2514, 0.1079, 0.4], ["N", "4e", 0.3572, 0.1273, 0.4478], ["H", "4e", 0.033, 0.224, 0.725], ["H", "4e", 0.033, 0.587, 0.865], ["H", "4e", 0.1558, 0.6064, 0.1889], ["H", "4e", 0.3323, 0.549, 0.2579], ["H", "4e", 0.3967, 0.0254, 0.4168], ["H", "4e", 0.448, 0.672, 0.688]]}}, "values": {"formation_energy_eV_per_atom": -0.375, "energy_above_hull_meV_per_atom": 207, "cohesive_energy_eV_per_atom": 5.13, "band_gap_eV": 1.35, "gap_is_direct": false, "least_direct_gap_eV": 1.38, "density_g_per_cm3": 1.94, "volume_Å3_per_atom": 9.12, "magnetic_order": "ferromagnetic", "kind_of_order_is_decided_in_this_method": false, "net_moment_μB_per_formula_unit": 5.0, "covalent_groups_of_non_metals_per_formula_unit": {"C7H4N3O2": 2, "H2O": 2}, "dimensions_of_bonding": 0, "is_polar": false, "nearest_neighbours_Å": {"O–H": 0.98, "N–H": 1.03, "C–H": 1.08, "C–O": 1.24, "C–N": 1.31, "C–C": 1.38, "Mn–O": 2.16}, "neighbours": {"Mn": "4 O (2 at 2.16 and 2 at 2.19 Å) and 2 N at 2.21 Å [MnO₄N₂ octahedron, angles 78 to 102°]", "C1 and C7": "1 O at 1.24 to 1.31 Å, 1 N at 1.31 to 1.36 Å and 1 C at 1.45 to 1.46 Å", "C2": "1 H at 1.08 Å, 1 N at 1.33 Å and 1 C at 1.40 Å (N–C–C 123°)", "C3": "1 N at 1.35 Å and 2 C at 1.40 and 1.46 Å", "C4 and C6": "1 H at 1.08 Å and 2 C at 1.38 to 1.40 Å (C–C–C 118 to 119°)", "C5": "3 C (2 at 1.40 and 1 at 1.45 Å)", "O1": "2 H at 0.98 and 0.99 Å (109° apart) and 1 Mn at 2.19 Å", "O2": "1 C at 1.31 Å and 1 Mn at 2.16 Å (C–O–Mn 114°)", "O3": "1 C at 1.24 Å", "N1": "2 C at 1.33 and 1.35 Å (118° apart) and 1 Mn at 2.21 Å", "N2": "1 C at 1.31 Å and 1 N at 1.36 Å (C–N–N 118°)", "N3": "1 H at 1.03 Å, 1 C at 1.36 Å and 1 N at 1.36 Å (C–N–N 128°)", "H1 and H2": "1 O at 0.98 to 0.99 Å, facing 1 O at 1.74 to 1.75 Å (O–H···O 170 to 171°)", "H3, H4 and H6": "1 C at 1.08 Å", "H5": "1 N at 1.03 Å, facing 1 O at 1.80 Å (N–H···O 167°)"}, "lowest_mixture_of_other_formulas": [{"formula": "NH4CH2O2N", "space_group": "Ibam", "share_of_atoms": 0.564, "formation_energy_eV_per_atom": -0.731, "structure_is_from": "the Materials Project"}, {"formula": "C", "share_of_atoms": 0.297}, {"formula": "N2", "space_group": "P4_2/mnm", "share_of_atoms": 0.051, "formation_energy_eV_per_atom": -0.047, "structure_is_from": "the Materials Project"}, {"formula": "MnCO3", "space_group": "R-3c", "share_of_atoms": 0.051, "formation_energy_eV_per_atom": -1.782, "structure_is_from": "the Materials Project"}, {"formula": "Mn3O4", "space_group": "I4_1/amd", "share_of_atoms": 0.036, "formation_energy_eV_per_atom": -2.125}], "energy_above_that_mixture_meV_per_atom": 207}, "measured": ["Measured at an unlisted temperature: a = 13.064 Å, b = 5.334 Å, c = 10.874 Å and β = 100.74° (Yu et al., Dalton Transactions, 2009; COD 7002420). The relaxed volume is 4.5% smaller. In the measured cell, the relaxed fractional coordinates put every atom but H within 0.12 Å of its measured place, and every H within 0.28 Å. A measured place of H is often rough, above all where it was found with X-rays, which hardly see H and put it too near the atom that it is bonded to."], "notes_on_the_results": {"notes": ["DFT reaches this structure both by itself and after a learned potential has taken the relaxation's first steps. No distortion of lower symmetry was looked for, except any that an order of spins or orbitals brings, so the crystal may be unstable against one.", "Another state ties with parallel spins, which are shown by convention.", "The lowest orders that were compared lie within 1 meV per magnetic atom of each other, so in this method the crystal would order only below about 10 K, if at all, unless other pairs of spins couple more strongly.", "The strongest bonds, judged by their lengths, form separate MnC₁₄O₆N₆H₁₂ groups, and the shortest contact between those is O–H at 1.74 Å. Between atoms other than H it is O–O at 2.72 Å.", "The magnetic order is undecided, since the lowest states are too close to rank with confidence.", "The band gap runs from the top of the valence bands at the zone-boundary point k = (0, 0.5, 0.5) in the majority spin to the bottom of the conduction bands at the zone-boundary point k = (0, 0.5, 0.5) in the other. The least direct gap within one spin lies at the zone-boundary point k = (0.5, 0.5, −0.5). Here k is in the reciprocal axes of the conventional cell."]}, "run_times": {"relaxation_and_ground_state": ["The learned potential PET-OMat, first guess at the structure, which DFT may not use (78 atoms): 31 s on 4 vCPUs (Intel Xeon).", "r²SCAN+rVV10 single point, 13 runs (spin-polarised): from 18 s (78 atoms, 16 k-points, light settings) to 65 s (156 atoms, 8 k-points, light settings) on 16 vCPUs (Intel Xeon), summing to 6.6 min.", "r²SCAN+rVV10 relaxation, 7 runs (spin-polarised): from 23 s (78 atoms, 16 k-points, 2 steps) to 3.0 min (156 atoms, 30 k-points, 2 steps) on 16 vCPUs (Intel Xeon), summing to 8.9 min.", "r²SCAN+rVV10 single point with band energies, 3 runs (78 atoms, 60 k-points, spin-polarised): from 59 s (bands at 11 k-points) to 1.8 min (bands at 46 k-points) on 16 vCPUs (Intel Xeon), summing to 4.2 min.", "Together these used 5.3 vCPU-hours."]}}